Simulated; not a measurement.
{"formula": "Co2FeAl", "space_group": "Fm-3m", "property": "relaxed structure and formation energy", "method": {"name": "r²SCAN", "program": "dft", "known_error": "On magnetic metals in our tests, it missed measured formation enthalpies by 0.08 eV per atom and volumes by 2% on average."}, "notes": ["A learned potential took the relaxation's first steps, and DFT finished it. No distortion of lower symmetry was looked for, except any that an order of spins or orbitals brings, so the crystal may be unstable against one.", "The hull is built from a list of measured and predicted phases of these elements, in the same method. Most of those were relaxed by a learned potential and then loosely by DFT, which in a few left the potential's cell as it was.", "In our tests the cohesive energies of 22 transition metals missed by 0.4 eV per atom on average, and a compound carries its elements' errors in proportion.", "The states at the Fermi level are averaged over about 0.1 eV.", "Our list of phases has no other structure of this formula, so none was compared.", "r²SCAN puts the magnetic metals Cr, Fe and Co too low in energy beside many of their compounds, so one that has been made can seem unstable, most of all where that element is among its competing phases. In our tests, the formation energies of CoSb, Co₂P, Zr₂Co, HfCo₂, FeGe, FeSi and Cr₃Si lay about 0.1 to 0.2 eV per atom above measured ones, but those of Pt's alloys with Cr or Fe (CrPt₃, FePt, FePt₃ and Fe₃Pt) lay about as far below.", "r²SCAN can give a metal moments that are too large, or that the real one lacks, and can choose the wrong order."], "structure": {"cell": {"a": 5.659}, "sites": [["Co", "8c", 0.25, 0.25, 0.25], ["Fe", "4a", 0, 0, 0], ["Al", "4b", 0.5, 0.5, 0.5]], "relaxed_in": "r²SCAN", "before_relaxation": {"source": "a calculated one from the Materials Project", "space_group": "Fm-3m", "cell": {"a": 5.654}, "sites": [["Co", "8c", 0.25, 0.25, 0.25], ["Fe", "4a", 0, 0, 0], ["Al", "4b", 0.5, 0.5, 0.5]]}}, "values": {"formation_energy_eV_per_atom": -0.393, "energy_above_hull_meV_per_atom": 0, "cohesive_energy_eV_per_atom": 4.82, "band_gap_eV": 0.0, "states_at_fermi_level_per_eV_per_atom": 0.23, "unenhanced_sommerfeld_coefficient_mJ_per_K2_per_mol_of_atoms": 0.53, "density_g_per_cm3": 7.36, "volume_Å3_per_atom": 11.32, "magnetic_order": "ferromagnetic", "kind_of_order_is_decided_in_this_method": true, "net_moment_μB_per_formula_unit": 5.02, "dimensions_of_bonding": 3, "is_polar": false, "nearest_neighbours_Å": {"Co–Al": 2.45, "Co–Fe": 2.45}, "neighbours": {"Co": "4 Fe at 2.45 Å, 4 Al at 2.45 Å and 6 Co at 2.83 Å", "Fe": "8 Co at 2.45 Å and 6 Al at 2.83 Å", "Al": "8 Co at 2.45 Å and 6 Fe at 2.83 Å"}, "lowest_mixture_of_other_formulas": [{"formula": "Fe3Co4Al", "space_group": "P4/mmm", "share_of_atoms": 0.667, "formation_energy_eV_per_atom": -0.31, "structure_is_from": "Alexandria"}, {"formula": "CoAl", "space_group": "Pm-3m", "share_of_atoms": 0.333, "formation_energy_eV_per_atom": -0.537, "structure_is_from": "the Materials Project"}], "energy_above_that_mixture_meV_per_atom": -8}, "measured": ["Measured on Co2FeAl (alloy, Pm-3m): formation enthalpy -90 kJ/mol (298 K, high-temperature direct synthesis calorimetry).", "Measured: saturation moment per atom 1.317 μB.", "Measured: saturation moment per atom 1.38 μB.", "Measured: saturation moment per atom 1.32 μB (low temperature compared to Tc, SQUID magnetometry)."], "notes_on_the_results": {"notes": ["The formation energy is relative to ferromagnetic fcc Co (lower in r²SCAN than its usual form), ferromagnetic bcc Fe and fcc Al.", "The relaxed crystal is itself among the listed phases, one from the Materials Project, and the Materials Project or the COD lists a sample in its space group."]}, "run_times": {"relaxation_and_ground_state": ["r²SCAN single point, 10 runs: from 5 s (4 atoms, 1,024 k-points, light settings) to 78 s (8 atoms, 512 k-points, spin-polarised, light settings) on 4 vCPUs, summing to 4.5 min.", "r²SCAN single point (16 atoms, 256 k-points, spin-polarised, light settings): 14 s on 16 vCPUs (Intel Xeon).", "r²SCAN relaxation (4 atoms, 9×9×9 k-mesh, spin-polarised, 4 steps): 27 s on 4 vCPUs (Intel Xeon).", "r²SCAN relaxation, 3 runs (spin-polarised): from 11 s (4 atoms, 17×17×17 k-mesh, 4 steps) to 47 s (8 atoms, 392 k-points, 6 steps) on 16 vCPUs (AMD EPYC), summing to 84 s.", "r²SCAN single point with band energies, 2 runs (4 atoms, 17×17×17 k-mesh, spin-polarised): 17 s (bands at 145 k-points) and 25 s (bands at 5 k-points) on 4 vCPUs.", "Together these used 49 vCPU-minutes."]}}